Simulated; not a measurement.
{"formula": "KOs(PO4)2", "space_group": "R-3", "property": "electric field gradients and quadrupole couplings", "method": {"name": "r²SCAN", "program": "dft", "known_error": "These runs use the DFT code's usual PAW data, as the ground state did."}, "notes": ["The gradients are for atoms at rest. Vzz is the tensor's principal value of largest size. A coupling is the size of eQVzz/h, for the isotope's tabulated quadrupole moment Q (Stone, IAEA, INDC(NDS)-0833, 2021). A site's number counts its element's sites in the structure's order.", "Spin–orbit coupling is left out, which can move the gradients at and beside Os. In our tests it moved some heavy elements' by next to nothing, and Bi's in Bi₂Se₃ by over half.", "We haven't compared a gradient at Os with measurement, so the known error doesn't cover it.", "The gradients are those of the magnetic state, whose order, uneven filling of the orbitals or slight distortion can give a site a gradient or an asymmetry that the structure's symmetry forbids. Where it makes a site's atoms differ, the largest is given. An NQR line leaves out the hyperfine field of that order, which would split it.", "The gradient at Os depends on how its open d shell is filled, which spin–orbit coupling, left out here, can change. In our tests on four salts of Fe with nearly degenerate d orbitals, the splittings were mostly 1.6 to 3 times too large.", "The remaining notes are on the crystal's structure and ground state.", "With spin–orbit coupling a gap in r²SCAN is usually too narrow, so it needn't be nearer the real one than the gap without.", "The magnetic orders were compared without spin–orbit coupling, which is strong on Os, and can change which is lowest.", "r²SCAN can choose the wrong magnetic order, or give one to a crystal that really has none."], "caution": "The crystal's structure or ground state is in some doubt; see the notes after the results.", "structure": {"cell": {"a": 4.792, "c": 25.224}, "sites": [["K", "3a", 0, 0, 0], ["Os", "3b", 0, 0, 0.5], ["P", "6c", 0, 0, 0.235], ["O", "6c", 0, 0, 0.2937], ["O", "18f", 0.016, 0.3819, 0.8786]], "relaxed_in": "r²SCAN", "starting_structure": "a calculated one, made by putting other elements into a structure from the Materials Project or the Crystallography Open Database and relaxing it with the learned potential PET-OMat"}, "values": {"sites": {"K": {"Vzz_1e21_V_per_m2": 2.59, "asymmetry": 0.01, "isotope": "39K", "quadrupole_coupling_size_MHz": 3.78, "highest_NQR_line_MHz": 1.89}, "Os": {"Vzz_1e21_V_per_m2": -4.52, "asymmetry": 0.3, "Vzz_axis": "along c", "isotope": "189Os", "quadrupole_coupling_size_MHz": 94.0, "highest_NQR_line_MHz": 47.7}, "P": {"Vzz_1e21_V_per_m2": -5.92, "asymmetry": 0.01}, "O1": {"Vzz_1e21_V_per_m2": 6.81, "asymmetry": 0.01, "isotope": "17O", "quadrupole_coupling_size_MHz": 4.21, "highest_NQR_line_MHz": 1.26}, "O2": {"Vzz_1e21_V_per_m2": 11.3, "asymmetry": 0.34, "isotope": "17O", "quadrupole_coupling_size_MHz": 7.0, "highest_NQR_line_MHz": 2.05}}}, "ground_state": {"method": "r²SCAN", "program": "dft", "energy_above_hull_meV_per_atom": 9, "magnetic_order": "antiferromagnetic"}, "notes_on_the_results": {"notes": ["By Löwdin's projections in the DFT code, Os's d orbitals hold 5.59 electrons, and dxy + dx²−y² − (dxz + dyz)/2 − dz² is −0.01, with z along the axis of Vzz. These counts move charge from anions to cations, so they compare only between sites with like neighbours, and to about 0.03 electron. A positive imbalance makes Vzz more positive, but uneven p orbitals, which aren't counted, often outweigh it.", "The remaining notes are on the crystal's structure and ground state.", "A non-collinear magnetic order, of which none was calculated, is likely to be lower.", "Without a U, the gap in r²SCAN of a compound with moments on an open d shell can be several times too narrow."]}, "run_times": {"this_property": ["r²SCAN single point with electric field gradients (24 atoms, 128 k-points, spin-polarised): 70 s on 16 vCPUs (Intel Xeon).", "r²SCAN single point (24 atoms, 128 k-points, spin-polarised): 17 s on 16 vCPUs (AMD EPYC).", "Together these used 23 vCPU-minutes."]}}